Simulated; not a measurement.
{"formula": "CuAlO2", "space_group": "R-3m", "property": "point defect", "of": {"defect": "Mg on Al's site"}, "method": {"name": "HSE06 supercell at one k-point, with the atoms held where r²SCAN left them after a search in PBEsol, and corrected for its size", "program": "VASP 6.6.1, with our DFT code for the band gap and the permittivities, and pydefect 0.10.1 for the correction", "known_error": "Only two deep acceptors' levels were checked, which were 0.06 and 0.13 eV deeper than measured."}, "notes": ["Charges from +1 to −1 were calculated, in a supercell of 80 atoms whose images lie 9.9 Å apart. There, at one mean-value k-point, away from Γ, VASP relaxed six defect structures with PBEsol, and then, with r²SCAN, the best at each charge that the defect held. A relaxation stops, often at its first step in the second functional, once it is predicted to gain under 4 meV more in the first or 8 meV in the second, and that gain is counted. One that runs out of steps may have up to 50 meV left. The size correction (after Kumagai and Oba) uses a static permittivity of 6.7 to 10.2 by axis.", "Only the nearest neighbours are listed, so longer bonds may be left out.", "The remaining notes are on the crystal's structure and ground state.", "r²SCAN puts Cu's and Ag's filled d levels too high, so such a compound's gap is typically 0.8 to 1.5 eV too narrow, and can close."], "caution": "Some of these results are doubtful; see the notes after them.", "structure": {"cell": {"a": 2.845, "c": 16.943}, "sites": [["Cu", "3a", 0, 0, 0], ["Al", "3b", 0, 0, 0.5], ["O", "6c", 0, 0, 0.1098]], "relaxed_in": "r²SCAN", "starting_structure": "a calculated one from the Materials Project"}, "values": {"host_band_gap_eV": 3.48, "stable_charges": [0, -1], "transition_levels": [{"charges": "0/-1", "above_valence_band_eV": null, "below_conduction_band_eV": null}]}, "ground_state": {"method": "r²SCAN", "program": "our DFT code", "energy_above_hull_meV_per_atom": 0, "magnetic_order": "none"}, "notes_on_the_results": {"notes": ["VASP then ran HSE06 on two of the defect's structures and on the perfect cell, with the atoms held. Those are the states that were stable in r²SCAN or might become so, and the hybrid hasn't tested any other charge. The valence-band top is the perfect cell's highest level, moved by r²SCAN's step from its k-point to the true top, and the gap of 3.5 eV is HSE06's by our DFT code.", "A carrier is widely spread in the hybrid. In so small a cell its exchange with itself and the size correction then make its level too deep, so that isn't settled. In our tests such acceptors came out 0.15 to 0.35 eV deeper than measured.", "As the Fermi level rises through the gap, the defect's charge goes from 0 to −1. (0/−1) isn't settled, and came out 0.42 eV above the valence-band top and 3.07 eV below the conduction-band bottom. No positive state was found to be stable in the gap.", "Counting from the valence-band top, the study from r²SCAN's energies, in the same gap, has (0/−1) not settled.", "At a charge of −1, it has 6 O at 2.02 Å, where Al had 6 O at 1.90 Å. At a charge of 0, with one unpaired electron and 64% of the atoms' spin on six Cu, it has 6 O at 2.02 Å, where Al had 6 O at 1.90 Å.", "At a charge of 0 a carrier has a wide orbital, which in so small a cell gains up to 0.17 eV too much by exchange with itself, so it may be bound that much less.", "HSE06 often makes so wide a gap too narrow, by a few tenths of an eV or, in the widest, by over 2 eV, so levels may lie further from one edge or both than is given, and one just inside the true gap may be missed."]}, "run_times": {"this_property": ["Our DFT code, r²SCAN single point (4 atoms, 256 k-points): 4 s on 4 vCPUs (Intel Xeon).", "Our DFT code, HSE06 single point with band energies (4 atoms, 256 k-points, bands at 5 k-points): 23 s on 16 vCPUs (AMD EPYC).", "Our DFT code, r²SCAN single point with band energies (4 atoms, 500 k-points, bands at 4 k-points): 5 s on 4 vCPUs (AMD EPYC).", "Our DFT code, r²SCAN DFPT Γ-point phonons, permittivity and Born charges with their ground state (4 atoms, 400 k-points, further k-points of its own for the field's response): 13 s on 4 vCPUs (AMD EPYC).", "pydefect, finite-size charge corrections, 6 runs: 2 to 3 s each on 4 vCPUs, summing to 13 s.", "Its runs, timed or not, include those on the perfect crystal, and the semilocal search for the defect's structures."]}}